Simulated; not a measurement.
{"formula": "Zr2RhPt3Si4", "space_group": "P-4m2", "property": "orbital make-up of the electronic states", "method": {"name": "r²SCAN, with Löwdin's projections of the states", "program": "our DFT code", "known_error": "In our tests on 61 crystals, our DFT code and VASP agreed within 0.05 eV on a centre and 1 point on a share nine times in ten, but another choice of orbitals often changes a share by 10 to 60% of itself, and typically moves a centre by 0.1 eV, or by 0.3 for an early metal's d and 0.7 for a metal's p."}, "notes": ["Our DFT code projects the states on free atoms' orbitals, made orthogonal by Löwdin's method, and our own script averages over energy, so counts and shares are approximate.", "A shell's centre is the mean energy of the middle 80% of its filled states, over all its element's atoms, and its marks are the means around their 10% and 90% points. Its count includes its share of the bonds, so a formally empty shell has one too.", "Energies are from the Fermi level, and states are counted down to −12 eV, or −17 for Zr 4d and Si 3p. A shell may have gaps between its marks, so its centre is a mean and needn't be a level. Weight in a distant band can pull a mark far out, and the centre too.", "Densities of states are of both spins, and are converged to about 5%, except beside narrow peaks and in dips. Those at the Fermi level are averaged over about 0.1 eV, so beside a steep edge they take in its tail.", "The rest of the states lies in shells that aren't named, such as most elements' outer s, or in no orbital, as between the atoms. Most metals' empty p shells aren't projected on, so their neighbours' counts and shares take in part of that weight.", "These states are calculated without spin–orbit coupling, which would split Pt 5d."], "values": {"filled_shells": {"Zr 4d": {"electrons_per_atom": 3.0, "centre_eV": -2.68, "lower_mark_eV": -7.1, "upper_mark_eV": -0.6}, "Rh 4d": {"electrons_per_atom": 8.3, "centre_eV": -3.72, "lower_mark_eV": -6.6, "upper_mark_eV": -1.8}, "Pt 5d": {"electrons_per_atom": 8.9, "centre_eV": -5.03, "lower_mark_eV": -7.1, "upper_mark_eV": -2.6}, "Si 3p": {"electrons_per_atom": 2.9, "centre_eV": -4.66, "lower_mark_eV": -8.2, "upper_mark_eV": -1.2}}, "states_at_the_fermi_level_per_eV_per_atom": 0.23, "mean_states_per_eV_per_atom_in_ranges_from_the_fermi_level": {"−1.5 to 0 eV": 0.42, "−0.3 to 0 eV": 0.18, "0 to 0.3 eV": 0.23, "0 to 1.5 eV": 0.44}, "shares_at_the_fermi_level_percent": {"Zr 4d": 32, "Si 3p": 21, "Rh 4d": 18, "Pt 5d": 17, "the rest": 12}, "states_at_the_fermi_level_per_eV_per_atom_of_its_element": {"Zr 4d": 0.37, "Rh 4d": 0.41, "Pt 5d": 0.13, "Si 3p": 0.12}}, "structure": {"cell": {"a": 3.867, "c": 10.641}, "sites": [["Zr", "2g", 0, 0.5, 0.223], ["Rh", "1a", 0, 0, 0], ["Pt", "1b", 0.5, 0.5, 0], ["Pt", "2g", 0, 0.5, 0.6386], ["Si", "1c", 0.5, 0.5, 0.5], ["Si", "1d", 0, 0, 0.5], ["Si", "2g", 0, 0.5, 0.8601]], "relaxed_in": "r²SCAN", "starting_structure": "a calculated one from the Alexandria database"}, "ground_state": {"method": "r²SCAN", "program": "our DFT code", "energy_above_hull_meV_per_atom": 49, "magnetic_order": "none"}, "notes_on_the_results": {"notes": ["Within 1.5 eV of the Fermi level the density of states, per eV and atom and averaged over about 0.1 eV, is highest (0.83) at +0.75 eV. It stays above half of that from +0.53 to +1.03 eV. Within 1.5 eV of the Fermi level it is lowest (0.16) at +0.30 eV."]}, "run_times": {"this_property": ["Our DFT code, r²SCAN single point with density of states (10 atoms, 324 k-points, 2,023-point k-mesh for the density of states): 27 s on 16 vCPUs (AMD EPYC)."]}}